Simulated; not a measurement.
{"formula": "CuIn3P2Te2", "space_group": "P-4m2", "property": "point defect", "of": {"defect": "Te on P's site"}, "method": {"name": "HSE06 supercell at one k-point, with the atoms held where r²SCAN+rVV10 left them after a search in PBEsol, and corrected for its size", "program": "VASP 6.6.1, with our DFT code for the band gap and the permittivities, and pydefect 0.10.1 for the correction", "known_error": "This sort of defect wasn't checked systematically, but donors' levels deeper than 0.1 eV were 0.3 eV from measured ones on average, and anion vacancies' 0.5 eV."}, "notes": ["Charges from +1 to −1 were calculated, in a supercell of 48 atoms whose images lie 9.5 Å apart. There, at one mean-value k-point, away from Γ, VASP relaxed eleven defect structures with PBEsol, and then, with r²SCAN+rVV10, the best at each charge that the defect held. A relaxation stops, often at its first step in the second functional, once it is predicted to gain under 4 meV more in the first or 8 meV in the second, and that gain is counted. One that runs out of steps may have up to 50 meV left. The size correction (after Kumagai and Oba) uses a static permittivity of 12.0 to 12.2 by axis, from our DFT code's perturbation theory with r²SCAN. That functional gives this crystal a direct gap of only 0.32 eV, so the permittivity is a rough one, from a coarse k-mesh that avoids the points of high symmetry.", "Only the nearest neighbours are listed, so longer bonds may be left out.", "A shallow level's depth isn't the hybrid's own, since the model takes its mass and permittivity from the study in r²SCAN.", "The remaining notes are on the crystal's structure and ground state.", "The ground state's two gaps alone don't show whether spin–orbit coupling has inverted the bands.", "r²SCAN+rVV10 puts Cu's and Ag's filled d levels too high, so such a compound's gap is typically 0.6 to 1.1 eV too narrow, and can close.", "With spin–orbit coupling a gap in r²SCAN+rVV10 is usually too narrow, unless the bands are inverted, so it needn't be nearer the real one than the gap without."], "caution": "Some of these results are doubtful; see the notes after them.", "values": {"host_band_gap_eV": 0.8, "stable_charges": [1, 0], "transition_levels": [{"charges": "+1/0", "above_valence_band_eV": 0.8, "below_conduction_band_eV": 0.0, "kind": "shallow donor"}]}, "structure": {"cell": {"a": 4.262, "c": 12.137}, "sites": [["Cu", "1a", 0, 0, 0], ["In", "1d", 0, 0, 0.5], ["In", "2f", 0.5, 0.5, 0.2639], ["P", "2g", 0, 0.5, 0.3817], ["Te", "2g", 0, 0.5, 0.8845]], "relaxed_in": "r²SCAN+rVV10", "starting_structure": "a calculated one, made by putting other elements into a structure from the Materials Project or the Crystallography Open Database and relaxing it with the learned potential PET-OMat"}, "ground_state": {"method": "r²SCAN+rVV10", "program": "our DFT code", "energy_above_hull_meV_per_atom": 12, "magnetic_order": "none"}, "notes_on_the_results": {"notes": ["VASP then ran HSE06 on two of the defect's structures and on the perfect cell, with the atoms held. Those are the states that were stable in r²SCAN or might become so, and the hybrid hasn't tested any other charge. The valence-band top is the perfect cell's highest level, moved by r²SCAN's step from its k-point to the true top, and the gap of 0.8 eV is HSE06's by our DFT code. These values leave out spin–orbit coupling, which narrows the ground state's gap by 0.12 eV.", "As the Fermi level rises through the gap, the defect's charge goes from +1 to 0. (+1/0) is shallow: no deeper state of its electron was found, and a hydrogen-like model with a calculated band mass of 0.084 free-electron masses binds it by under 0.01 eV. No negative state was found to be stable in the gap.", "Counting from the valence-band top, the study from r²SCAN+rVV10's energies, in the same gap, has (+1/0) shallow, under 0.01 eV from the conduction-band bottom by a hydrogen-like model.", "At a charge of +1, it has 4 In at 2.88 Å, where P had 4 In at 2.57 Å.", "In HSE06 some of the charge is in a band at a charge of 0, so that state is left out.", "At a charge of −1 the extra electrons spread widely from each of the search's usual starting structures that settled in PBEsol, whose conduction band lies too low. So four distorted starting structures were relaxed again at a k-point where that band lies 0.49 eV higher. The lowest structure that kept those electrons localised was relaxed in r²SCAN+rVV10 at the usual k-point, and kept them there too.", "These further numbers aren't settled. A state at a charge of 0 isn't counted, since some of the charge is in a band. If it is counted, then by HSE06's own states, at +1 and 0, (+1/0) lies 0.60 eV inside the conduction band. The energy of so spread an electron depends on the cell. At its one k-point, the perfect crystal's lowest empty level lies 0.84 eV above the conduction-band bottom, and the electron gains up to 0.10 eV by exchange with itself."]}, "run_times": {"this_property": ["Our DFT code, r²SCAN single point, 2 runs (8 atoms): 10 s (50 k-points) and 14 s (243 k-points) on 4 vCPUs (AMD EPYC).", "Our DFT code, r²SCAN single point with band energies, 4 runs (8 atoms): from 10 s (147 k-points, bands at 4 k-points) to 25 s (100 k-points, bands at 78 k-points) on 4 vCPUs (AMD EPYC), summing to 58 s.", "Our DFT code, HSE06 single point with band energies (8 atoms, 147 k-points, bands at 3 k-points): 2.2 min on 16 vCPUs (AMD EPYC).", "Our DFT code, HSE06 single point (8 atoms, 147 k-points): 69 s on 16 vCPUs (AMD EPYC).", "Our DFT code, r²SCAN DFPT permittivity and Born charges with their ground state (8 atoms, 36 k-points): 4.1 min on 4 vCPUs (AMD EPYC).", "Our DFT code, r²SCAN DFPT Γ-point phonons with their ground state (8 atoms, 36 k-points): 12 min on 4 vCPUs (AMD EPYC).", "pydefect, finite-size charge corrections, 12 runs: 2 to 3 s each on 4 vCPUs, summing to 31 s.", "Its runs, timed or not, include those on the perfect crystal, and the semilocal search for the defect's structures."]}}